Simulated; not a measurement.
{"formula": "LaCoRh2B", "space_group": "P4/mmm", "property": "Bader charges", "method": {"name": "r²SCAN, with Bader's analysis of the density", "program": "our DFT code", "known_error": "In our tests on over 100 crystals, our DFT code's and VASP's mean charges of an element differed by 0.01 e in the median, and by about 0.3 e at most, in perchlorates, where our DFT code's match a calculation with all the electrons."}, "notes": ["A Bader charge is not an oxidation state: in a salt it's usually smaller, and in an alloy it also counts how the atoms share the space.", "Our own script averages the atoms' charges, and gives any maximum of the density on a bond between two like atoms of a non-metal or metalloid to those atoms.", "Electrons between the atoms, as in an electride, count as an atom's unless the density has a maximum there.", "The remaining notes are on the crystal's structure and ground state.", "r²SCAN puts the magnetic metals Cr, Fe and Co too low in energy beside many of their compounds, so one that has been made can seem unstable, most of all where that element is among its competing phases.", "r²SCAN can give a metal moments that are too large, or that the real one lacks, and can choose the wrong order."], "caution": "The crystal's structure or ground state is in some doubt; see the notes after the results.", "values": {"mean_charges_e": {"La": 1.42, "Co": 0.01, "Rh": -0.56, "B": -0.32}, "mean_basin_volumes_Å3": {"La": 18.2, "Co": 13.1, "Rh": 17.6, "B": 7.9}}, "structure": {"cell": {"a": 4.272, "c": 4.075}, "sites": [["La", "1a", 0, 0, 0], ["Co", "1c", 0.5, 0.5, 0], ["Rh", "2e", 0, 0.5, 0.5], ["B", "1d", 0.5, 0.5, 0.5]], "relaxed_in": "r²SCAN", "starting_structure": "a calculated one from the Alexandria database"}, "ground_state": {"method": "r²SCAN", "program": "our DFT code", "energy_above_hull_meV_per_atom": 118, "magnetic_order": "ferromagnetic", "kind_of_order_is_decided_in_this_method": false}, "notes_on_the_results": {"notes": ["The remaining notes are on the crystal's structure and ground state.", "The magnetic order is undecided, since the lowest states are too close to rank with confidence."]}, "run_times": {"this_property": ["Our DFT code, r²SCAN single point with Bader charges (5 atoms, 1,152 k-points, spin-polarised): 66 s on 4 vCPUs (Intel Xeon)."]}}